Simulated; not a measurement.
{"formula": "Y5Cu3", "space_group": "P4/mmm", "property": "Bader charges", "method": {"name": "r²SCAN, with Bader's analysis of the density", "program": "our DFT code", "known_error": "In our tests on over 100 crystals, our DFT code's and VASP's mean charges of an element differed by 0.01 e in the median, and by about 0.3 e at most, in perchlorates, where our DFT code's match a calculation with all the electrons."}, "notes": ["Sites are numbered by element in the order of the structure's list, and are given only where an element's atoms differ by 0.05 e or more.", "A Bader charge is not an oxidation state: in a salt it's usually smaller, and in an alloy it also counts how the atoms share the space.", "Our own script averages the atoms' charges, and gives any maximum of the density on a bond between two like atoms of a non-metal or metalloid to those atoms.", "Electrons between the atoms, as in an electride, count as an atom's unless the density has a maximum there."], "structure": {"cell": {"a": 3.475, "c": 16.015}, "sites": [["Y", "1a", 0, 0, 0], ["Y", "2g", 0, 0, 0.213], ["Y", "2h", 0.5, 0.5, 0.3948], ["Cu", "1b", 0, 0, 0.5], ["Cu", "2h", 0.5, 0.5, 0.1086]], "relaxed_in": "r²SCAN", "starting_structure": "a calculated one from the Alexandria database"}, "values": {"mean_charges_e": {"Y": 1.12, "Cu": -1.86}, "charges_of_unlike_sites_e": {"Y1": 1.52, "Y2": 1.04, "Y3": 1.0, "Cu1": -2.02, "Cu2": -1.78}, "mean_basin_volumes_Å3": {"Y": 21.8, "Cu": 28.2}}, "ground_state": {"method": "r²SCAN", "program": "our DFT code", "energy_above_hull_meV_per_atom": 39, "magnetic_order": "none"}, "run_times": {"this_property": ["Our DFT code, r²SCAN single point with Bader charges (8 atoms, 484 k-points): 17 s on 4 vCPUs (AMD EPYC)."]}}